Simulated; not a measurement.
{"formula": "Li2PbSnCl6", "space_group": "R3", "property": "effective masses", "method": {"name": "r²SCAN+rVV10 without spin–orbit coupling or phonons, as the bare bands' conductivity masses, averaged over each edge's carriers at 300 K", "program": "The DFT code and BoltzTraP2 26.3.1"}, "notes": ["A carrier's mass is the harmonic mean over directions.", "The distance to the next band is the least at one k-point, among the states within 0.1 eV of the edge.", "Spin–orbit coupling on its heavy atoms can change the masses markedly.", "Coordinates of k are in the reciprocal axes of the conventional cell.", "The remaining notes are on the crystal's structure and ground state.", "Without spin–orbit coupling, the gap in r²SCAN+rVV10 of a halide of Tl or Pb is typically about 10% too narrow.", "With spin–orbit coupling a gap in r²SCAN+rVV10 is usually too narrow, so it needn't be nearer the real one than the gap without."], "caution": "Some of these results are doubtful; see the notes after them.", "structure": {"cell": {"a": 6.884, "c": 17.354}, "sites": [["Li", "3a", 0, 0, 0], ["Li", "3a", 0, 0, 0.4933], ["Pb", "3a", 0, 0, 0.2042], ["Sn", "3a", 0, 0, 0.699], ["Cl", "9b", 0.0088, 0.4168, 0.7581], ["Cl", "9b", 0.0132, 0.5929, 0.2601]], "relaxed_in": "r²SCAN+rVV10", "starting_structure": "a calculated one from the Alexandria database"}, "values": {"electron_mass_mₑ": 1.3, "electron_masses_by_direction_mₑ": {"in the ab plane": 1.5, "along c": 0.97}, "electron_density_of_states_mass_mₑ": 3.3, "effective_density_of_conduction_states_at_300_K_per_cm3": 1.5e+20, "conduction_bottom_at": "zone-boundary point k = (0, 0.5, 1)", "distance_to_the_next_conduction_band_eV": 0.15, "hole_mass_mₑ": 4.4, "hole_masses_by_direction_mₑ": {"in the ab plane": 4.6, "along c": 4.0}, "hole_density_of_states_mass_mₑ": 8.1, "effective_density_of_valence_states_at_300_K_per_cm3": 5.8e+20, "valence_top_at": "near k = (0.06, 0.16, 1.44)", "distance_to_the_next_valence_band_eV": 0.59}, "ground_state": {"method": "r²SCAN+rVV10", "program": "dft", "energy_above_hull_meV_per_atom": 31, "magnetic_order": "none"}, "notes_on_the_results": {"on_the_method": {"known_error": "We have no test on bands as narrow as its holes', whose masses depend strongly on the functional, and whose real carriers often hop as small polarons."}}, "run_times": {"this_property": ["r²SCAN+rVV10 single point with band energies, 2 runs (10 atoms, 50 k-points): 4 s (bands at 1 k-point) and 9 s (bands at 40 k-points) on 4 vCPUs (AMD EPYC).", "r²SCAN+rVV10 single point with band energies, 4 runs (10 atoms, 50 k-points): from 9 s (bands at 276 k-points) to 22 s (bands at 320 k-points) on 16 vCPUs, summing to 54 s.", "BoltzTraP2, band interpolation and Boltzmann transport (10 atoms, 3 bands, 551 irreducible k-points): 5 s on 4 vCPUs (AMD EPYC).", "Together these used 16 vCPU-minutes."]}}